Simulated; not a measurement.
{"formula": "BaSrMgPd", "space_group": "R3m", "property": "relaxed structure and formation energy", "method": {"name": "r²SCAN+rVV10", "program": "dft", "known_error": "On layered crystals in our tests, it missed measured formation enthalpies by 0.08 eV per atom and volumes by 1.9% on average. Its competing phases and elements may have used any of our builds. Put on one zero, their energies agreed within 0.13 meV per atom in nine of ten, but about one magnetic run in fifty ended in another state."}, "notes": ["A learned potential took the relaxation's first steps, and DFT finished it. No distortion of lower symmetry was looked for, except any that an order of spins or orbitals brings, so the crystal may be unstable against one.", "In our tests the cohesive energies of 22 transition metals missed by 0.4 eV per atom on average, and a compound carries its elements' errors in proportion.", "The states at the Fermi level are averaged over about 0.1 eV."], "values": {"formation_energy_eV_per_atom": -0.319, "cohesive_energy_eV_per_atom": 2.93, "band_gap_eV": 0.0, "states_at_fermi_level_per_eV_per_atom": 0.47, "unenhanced_sommerfeld_coefficient_mJ_per_K2_per_mol_of_atoms": 1.1, "density_g_per_cm3": 3.93, "volume_Å3_per_atom": 37.61, "magnetic_order": "antiferromagnetic", "kind_of_order_is_decided_in_this_method": true, "net_moment_μB_per_formula_unit": 0.0, "dimensions_of_bonding": 2, "is_polar": true, "nearest_neighbours_Å": {"Mg–Pd": 2.65, "Sr–Mg": 3.39, "Ba–Pd": 3.5}, "neighbours": {"Ba": "3 Pd at 3.50 Å and 3 Mg at 3.53 Å", "Sr": "3 Mg at 3.39 Å and 3 Pd at 3.41 Å", "Mg": "3 Pd at 2.65 Å, 3 Sr at 3.39 Å and 3 Ba at 3.53 Å", "Pd": "3 Mg at 2.65 Å, 3 Sr at 3.41 Å and 3 Ba at 3.50 Å"}, "energy_above_hull_meV_per_atom": null}, "structure": {"cell": {"a": 4.597, "c": 24.654}, "sites": [["Ba", "3a", 0, 0, 0], ["Sr", "3a", 0, 0, 0.1793], ["Mg", "3a", 0, 0, 0.7608], ["Pd", "3a", 0, 0, 0.426]], "relaxed_in": "r²SCAN+rVV10", "before_relaxation": {"source": "a calculated one from the Alexandria database", "space_group": "R3m", "cell": {"a": 4.63, "c": 24.974}, "sites": [["Ba", "3a", 0, 0, 0], ["Sr", "3a", 0, 0, 0.1781], ["Mg", "3a", 0, 0, 0.7597], ["Pd", "3a", 0, 0, 0.4273]]}}, "notes_on_the_results": {"notes": ["The energy above the hull has no value, since the competing phases weren't searched for spins that no one atom holds, which could lower them too. Nor were the elements, so the formation energy may be too low. The crystal's state without spin lies at least 77 meV per atom above the hull, by our list of measured and predicted phases in the same method, and perhaps much more.", "The strongest bonds, judged by their lengths, form layers, and the shortest contact between those is Ba–Sr at 4.63 Å.", "The formation energy is relative to bcc Ba, fcc Sr (ferromagnetic in r²SCAN+rVV10, unlike the real metal; the moments lower that metal by about 8 meV per Sr atom), hcp Mg and fcc Pd (ferromagnetic in r²SCAN+rVV10, unlike the real metal; the moments lower that metal by about 10 meV per Pd atom).", "The spin density's absolute value adds up to 0.74 μB per formula unit, and the moments within atomic spheres, without their signs, to 0.08. Before it's relaxed, this state lies 6.0 meV per atom below the one without spin. DFT often gives a metal weak moments that the real one lacks, so this one's may not be real."]}, "run_times": {"relaxation_and_ground_state": ["The learned potential PET-MAD, first guess at the structure, which DFT may not use (4 atoms): 9 s on 4 vCPUs (Intel Xeon).", "r²SCAN+rVV10 single point, 3 runs (4 atoms): from 8 s (256 k-points, light settings) to 14 s (256 k-points, spin-polarised, light settings) on 4 vCPUs (AMD EPYC), summing to 35 s.", "r²SCAN+rVV10 relaxation (4 atoms, 256 k-points, 5 steps): 18 s on 4 vCPUs (AMD EPYC).", "r²SCAN+rVV10 relaxation (4 atoms, 1,728 k-points, 6 steps): 24 s on 16 vCPUs (AMD EPYC).", "r²SCAN+rVV10 single point, 19 runs: from 4 s (4 atoms, 128 k-points, light settings) to 4.2 min (8 atoms, 968 k-points, spin-polarised) on 4 vCPUs (Intel Xeon), summing to 12 min.", "r²SCAN+rVV10 relaxation (8 atoms, 968 k-points, spin-polarised, 5 steps): 5.0 min on 16 vCPUs (Intel Xeon).", "r²SCAN+rVV10 single point with band energies (8 atoms, 968 k-points, bands at 88 k-points, spin-polarised): 6.5 min on 4 vCPUs (Intel Xeon).", "Together these used 2.7 vCPU-hours."]}}